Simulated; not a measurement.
{"formula": "Ti3ZnAl2", "space_group": "Cmmm", "property": "magnetic ordering temperature, exchange couplings and magnons", "method": {"name": "r²SCAN linear response, with a classical Monte Carlo", "program": "The DFT code and UppASD 6.0.2"}, "notes": ["The spins are turned slightly, with all the electrons free to relax, and the energy is mapped on E = −Σ J e·e over pairs of unit vectors, so a positive J favours parallel spins.", "The Curie–Weiss temperature is much rougher than an ordering temperature, and can have the wrong sign where couplings compete.", "A coupling's neighbours are the number of such pairs that an atom of its first site has, on average.", "An element's sites are numbered as they come in the structure.", "The remaining notes are on the crystal's structure and ground state.", "r²SCAN can give a metal moments that are too large, or that the real one lacks, and can choose the wrong order."], "caution": "Some of these results are doubtful; see the notes after them.", "structure": {"cell": {"a": 3.931, "b": 11.793, "c": 4.136}, "sites": [["Ti", "2a", 0, 0, 0], ["Ti", "4i", 0, 0.3337, 0], ["Zn", "2c", 0.5, 0, 0.5], ["Al", "4j", 0, 0.1645, 0.5]], "relaxed_in": "r²SCAN", "starting_structure": "a calculated one from the Alexandria database"}, "values": {"neel_temperature_K": 168, "mean_field_temperature_K": 342, "curie_weiss_temperature_K": 236, "model_keeps_the_order": true, "magnon_bandwidth_meV": 444, "fastest_magnon_speed_km_per_s": 25, "slowest_magnon_speed_km_per_s": 8.7, "mean_spins_with_what_they_induce_μB": {"Ti1": 1.06, "Ti2": 1.02}, "chief_couplings": [{"pair": "Ti1–Ti2", "distance_Å": 2.78, "neighbours": 4, "spins": "parallel", "J_meV": 30.6}, {"pair": "Ti1–Ti2", "distance_Å": 3.94, "neighbours": 2, "spins": "parallel", "J_meV": -5.1}, {"pair": "Ti1–Ti2", "distance_Å": 4.98, "neighbours": 8, "spins": "opposed", "J_meV": 3.3}, {"pair": "Ti1–Ti2", "distance_Å": 5.56, "neighbours": 4, "spins": "parallel", "J_meV": -3.6}, {"pair": "Ti2–Ti2", "distance_Å": 2.79, "neighbours": 2, "spins": "parallel", "J_meV": 25.0}, {"pair": "Ti2–Ti2", "distance_Å": 3.93, "neighbours": 1, "spins": "parallel", "J_meV": -7.7}, {"pair": "Ti2–Ti2", "distance_Å": 3.93, "neighbours": 2, "spins": "parallel", "J_meV": -4.8}, {"pair": "Ti2–Ti2", "distance_Å": 4.14, "neighbours": 2, "spins": "opposed", "J_meV": -10.3}, {"pair": "Ti2–Ti2", "distance_Å": 4.99, "neighbours": 4, "spins": "opposed", "J_meV": 5.2}, {"pair": "Ti1–Ti1", "distance_Å": 3.93, "neighbours": 2, "spins": "parallel", "J_meV": -8.6}, {"pair": "Ti1–Ti1", "distance_Å": 4.14, "neighbours": 2, "spins": "opposed", "J_meV": -9.6}]}, "ground_state": {"method": "r²SCAN", "program": "dft", "energy_above_hull_meV_per_atom": 0, "magnetic_order": "antiferromagnetic"}, "repeats": [{"of": "the spins' linear response", "report": ["It gave no result. No other code that we have gives this response for a metal."]}], "notes_on_the_results": {"notes": ["In this calculation it is a metal.", "All of one atom's couplings add up to: Ti1 +95.4, Ti2 +84.5 meV. In such a sum each counts as positive where it favours this order. The model fades them out between 12 and 24 Å, and each sum is of the faded ones, though the chief couplings are given whole. In the model, parallel spins lie 13 meV per spin above this order, with the structure held.", "In the model this order is stable against every small turn, so no spiral, canting or other order lies lower.", "Moments this small change their size as they turn, which the model leaves out, so the temperatures may be wrong by a factor of two or more. Couplings that oppose this order cancel 56% of those that favour it. The Monte Carlo's figure is sensitive to errors in that share.", "The magnons are from linear spin-wave theory without anisotropy. The higher magnons would be broadened by the electrons' spin flips. The model holds these small moments at a fixed size, so its magnons may be far off.", "The response is on a k-mesh of 648 points, with a smearing of 0.1 eV.", "A metal's distant couplings converge slowly. In our test on 142 metals of up to 16 atoms, by the force theorem, a k-mesh 1.5 times as fine, with the couplings faded out by 36 Å, changed the mean-field temperature by a median 1%. It changed those stiffnesses and magnon speeds that we would give as values by a median 3%, and one in ten by over 14%, and it reversed the order's stability against small turns in 9 of the metals."]}, "run_times": {"this_property": ["r²SCAN single point (12 atoms, 96 k-points, spin-polarised, light settings): 10 s on 4 vCPUs (Intel Xeon).", "r²SCAN single point with exchange couplings (12 atoms, 648 k-points, spin-polarised): 10 min on 16 vCPUs (Intel Xeon).", "UppASD, classical Heisenberg Monte Carlo temperature scan with the model's ground state and spin waves (6 spins and 5,502 couplings per cell, supercells of some thousands of spins): 5.5 min on 4 vCPUs (AMD EPYC).", "Together these used 3.1 vCPU-hours."]}}